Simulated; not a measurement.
{"material": "amorphous Hf₈₀Ta₂₀ oxide", "nominal_atomic_percent": {"Hf": 25.81, "O": 67.74, "Ta": 6.45}, "how_its_cells_were_made": "The learned potential PET-MAD-S 1.6 cooled 6 melts of about 98 atoms (starting temperature 4300 to 4500 K) at 94 to 99 K/ps, with its pressure corrected to DFT's, to 45% of their starting temperature, and then to 300 K in a few ps. VASP, in r²SCAN+rVV10 without spin, then relaxed each glass's atoms and volume at 0 K. Springs kept the hot anions from pairing. So fast a quench leaves more disorder than a real glass has, and the composition may really crystallise or unmix.", "cell": "Number 4 of 6. One cell's values scatter about the glass's.", "atoms_in_the_cell": {"Hf": 25, "O": 65, "Ta": 6}, "structure": {"method": "A learned potential's quench, last relaxed in r²SCAN+rVV10 by our DFT code.", "cubic_cell_side_angstrom": 10.671, "positions_angstrom": {"Hf": [[6.01, 5.51, 6.15], [4.76, 3.41, 2.07], [6.12, 0.13, 2.87], [4.92, 7.24, 2.81], [2.86, 9.96, 3.76], [4.37, 8.09, 9.98], [3.05, 5.71, 7.83], [8.72, 5.67, 8.42], [10.53, 4.78, 2.37], [7.11, 8.56, 7.9], [3.75, 0.49, 0.21], [3.15, 4.73, 4.44], [1.9, 2.22, 2.26], [3.86, 8.31, 6.39], [7.9, 6.16, 3.59], [0.63, 6.35, 5.76], [7.92, 7.47, 0.46], [9.77, 10.33, 1.21], [9.92, 2.71, 0.11], [2.43, 5.28, 0.44], [0.57, 3.54, 7.97], [9.61, 0.24, 7.77], [6.92, 0.46, 10.25], [0.46, 7.64, 2.94], [1.43, 8.66, 9.35]], "O": [[1.29, 1.85, 6.73], [3.43, 2.69, 3.86], [3.97, 1.37, 6.67], [1.95, 7.3, 7.01], [3.9, 8.23, 4.32], [8.56, 1.81, 7.36], [8.68, 9.25, 6.7], [1.99, 8.67, 2.56], [4.79, 5.11, 3.21], [9.04, 3.9, 1.58], [6.73, 6.71, 1.96], [3.38, 2.46, 0.84], [6.4, 7.87, 9.82], [7.5, 4.59, 4.94], [8.97, 7.38, 9.37], [5.2, 10.07, 9.88], [1.96, 4.64, 6.33], [6.51, 2.22, 9.4], [8.35, 7.81, 4.46], [8.58, 1.23, 0.49], [4.49, 7.18, 8.17], [1.78, 6.19, 4.05], [0.01, 9.15, 10.66], [2.79, 9.33, 10.65], [1.01, 6.23, 1.4], [7.37, 4.2, 7.48], [2.41, 6.86, 9.6], [0.74, 3.36, 3.65], [4.71, 0.19, 4.28], [6.63, 1.84, 5.77], [3.18, 9.33, 8.2], [5.24, 9.14, 2.18], [7.42, 5.27, 9.99], [10.12, 3.48, 6.21], [4.04, 6.17, 5.93], [5.67, 9.1, 6.76], [6.15, 6.74, 4.53], [2.79, 4.35, 2.26], [0.17, 8.17, 4.95], [9.93, 5.7, 4.13], [8.05, 10.18, 8.89], [10.06, 9.46, 2.95], [0.91, 3.68, 0.87], [4.0, 6.76, 0.93], [9.81, 4.15, 9.33], [0.34, 1.27, 1.3], [5.14, 4.24, 0.26], [7.87, 9.46, 0.93], [9.06, 2.19, 4.42], [3.02, 0.44, 2.09], [10.59, 1.81, 9.02], [1.39, 0.9, 3.95], [10.17, 0.26, 5.7], [10.45, 5.66, 7.42], [0.77, 10.07, 8.04], [5.89, 2.24, 3.3], [2.09, 4.38, 9.12], [2.86, 1.13, 9.18], [2.62, 9.92, 5.82], [4.82, 3.87, 5.56], [7.37, 6.71, 7.18], [5.65, 1.06, 1.09], [7.79, 10.42, 3.89], [9.3, 6.79, 1.95], [4.86, 4.66, 8.11]], "Ta": [[6.13, 4.05, 9.35], [8.15, 2.97, 5.94], [0.21, 1.98, 5.02], [2.53, 0.4, 7.48], [4.89, 2.0, 5.14], [9.14, 9.43, 4.79]]}}, "density": {"method": "The volume that VASP's r²SCAN+rVV10 gave after the learned potential's quench.", "known_error": "It was 4% from the measured density (root mean square) in 45 oxide glasses and dense films.", "g_per_cm3": 9.0}, "thermal_conductivity": {"method": "Calculated by the harmonic theory of Allen and Feldman, in r²SCAN+rVV10 without spin, by our plane-wave PAW DFT code. That relaxed the cell's atoms again at its volume, to 0.003 eV/Å, and found its force constants by perturbation theory, at 500 eV and Γ. They were interpolated to 4×4×4 wavevectors, with the long-ranged forces of the Born charges. A mode's diffusivity sums its couplings to the others by the heat flux, and we gave that sum's delta function a Gaussian's standard deviation of 1.2 meV, which is four spacings of the lower half of the modes. The modes have Bose–Einstein statistics, and the structure is frozen at every temperature. Anharmonicity, the long free paths of sound waves, any electrons' heat and a film's interfaces are left out.", "known_error": "It usually reads low, and it failed its check on films. For about 55 bulk oxide glasses at room temperature, it gave a median 0.8 of the measured value, and 0.65 to 1.1 for eight in ten. About a quarter of those were measured as diffusivities, which we multiplied by our own heat capacities. For 19 oxide and nitride films the median was 0.8 too, but that range was 0.5 to 1.6, and it predicted the changes between one laboratory's films no better than assuming none. In–Zn and In–Ga–Zn oxides read 0.45 to 0.75, and no oxide of Hf or Zr could be checked. Other temperatures are nearly unchecked, and the cold values can be much lower still, as Si₃N₄'s was at 100 K.", "cautions": ["Some of these results are doubtful; see the notes after them."], "at_300_k_w_per_m_k": 0.804, "along_x_y_and_z_at_300_k_w_per_m_k": [0.768, 0.824, 0.819], "by_temperature_w_per_m_k": {"100 K": 0.402, "150 K": 0.547, "200 K": 0.659, "250 K": 0.743, "300 K": 0.804, "400 K": 0.881, "500 K": 0.925, "600 K": 0.951}, "notes_on_the_results": {"cautions": ["In this cell, some interpolated modes away from Γ are imaginary, and are left out."]}}, "dielectric_response": {"method": "Perturbation theory in r²SCAN+rVV10 by our DFT code, on a shifted 2×2×2 mesh, with the ions' part from the harmonic modes at Γ. One soft mode can dominate that part in a cell.", "known_error": "These weren't themselves checked against measurements. In 356 oxide cells both constants were a median 2% above those of a method in VASP, whose static constant erred by about 25% against measured oxides. That one was 1.6 to 1.8 times too high for five of nine films with much La or Zr, and only 0.4 to 0.6 of the four highest measured constants, those of Nb₂O₅, SrTa₂O₆, LaLuO₃ and a bismuth borate.", "electronic_dielectric_constant": 4.39, "static_dielectric_constant": 19.5, "mean_born_charges_e": {"Hf": 5.02, "O": -2.51, "Ta": 6.3}}, "run_times": ["r²SCAN+rVV10 relaxation, perturbation theory with a field and Allen–Feldman sums in our DFT code (96 atoms): 733 s on 16 vCPUs (AMD EPYC)."]}